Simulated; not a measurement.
{"step": "AlI3* → AlI2* + I*", "covered_by": "Cl*, 6 in the cell, or 6.6 a nm²", "face": "CoAl(110)", "about": "Part of a network of reactions for the thermal atomic layer deposition of CoAl on itself. The slab was cut from the crystal at rev-vdW-DF2's lattice (a = 2.839 Å), and is 6.2 Å thick, with its lowest 50% of atoms held and Al and Co outermost. It's the face that NiAl and RhAl have lowest in rev-vdW-DF2, and its surface energy is 5% above that of CoAl's own lowest, (210), at the middle of the film's range of chemical potentials. In rev-vdW-DF2's tests of this slab with Cl, CO and an adatom, a finer k-mesh than the energies' moved an energy of adsorption by up to 0.02 eV (0.8%), a wider cell (where the site was the same) by 0.006 eV (0.3%), and more held layers by 0.04 eV (1.9%), where the percentages are of those energies' mean size. The clean slab has no moment in rev-vdW-DF2, but r²SCAN+rVV10 has a magnetic state that is 41 meV an atom lower, which isn't used.", "method": "Plane-wave PAW DFT in our DFT code. rev-vdW-DF2 made the structures and vibrations, from starts that learned potentials proposed, and r²SCAN+rVV10, optB88-vdW and RPBE are single points on those structures. optB88-vdW is close kin to rev-vdW-DF2, so their agreement shows little. RPBE has no dispersion, so it binds large fragments too weakly, to the slab and to each other. A star marks what is adsorbed. Energies are electronic, with no zero-point energy unless they say so. PET-MAD ran with D3 dispersion. The slab is Al32Co32, with its lowest 32 atoms held, in a cell of 0.91 nm² by 25 Å, with a dipole correction. Its k-mesh is 2×2 shifted for structures and 3×3 shifted for energies, which are extrapolated from a Gaussian smearing of 0.2 eV. Each energy had a search for lower electronic states. rev-vdW-DF2's also tested for a magnet, and the other methods have spin only where it found one. In a bond or a structure the slab's atoms are marked (s) and the layer's (l), and z is from the slab's highest atom under the layer alone. Atoms count as bonded within 1.22 times the sum of their covalent radii plus 0.1 Å, and hollows of different stacking aren't told apart. Wavenumbers are with the slab held still, so by the reduced mass the stretch of a bond to one of its atoms is too low, by up to about half where that atom is much the lighter. The layer is held still too, so the stretch of a heavy atom's bond to one of its light atoms can be several times too low. The layer's copies are spectators, and whatever the equation names is added to them. Every structure has that same count, which stay whole on the slab but are arranged anew, and its energy is taken against the layer alone, as its own search arranged it, which needn't be the lowest way. What is added can squeeze the spectators into the rest of a small cell, which can cost more than on a wide face at this coverage. Only a metal atom that is added, bare or in a complex, may bond to spectators, and not if one of its ligands is their like. Any other bond to one counts as another species, and so as another step. Whether such a layer would form, or last at a process's temperature, isn't tested here. Each reactant and product is at its lowest found, in a cell of its own with the whole layer. But AlI3* was sought by landing the free molecule, so a lower form may lie behind a barrier. A path may pass through such a form, and the values still count from the given one.", "the_layer_alone_in_rev-vdW-DF2": {"copies_by_their_bonds": {"Cl to 2 Al and 1 Co": 2, "Cl to 1 Al and 2 Co": 2, "Cl to 1 Al and 1 Co": 2}}, "search": "The learned potential PET-MAD began 18 scans and 40 guesses with the bonds half made, tried tops in 64 further arrangements of the spectators, and refined the lowest. DFT tried 2 of its lowest paths, and a lower one may exist. Moves between sites, of the spectators too, are taken to be faster than the step.", "known_errors": ["Against 15 barriers of small molecules on Ru, Rh, Ir and NiAl, derived from measurements (three are those of functionals that match molecular beams, one of them RPBE), the mean absolute error was 0.41 eV (46% of the mean size) in rev-vdW-DF2, 0.50 (55%) in r²SCAN+rVV10, 0.35 (39%) in optB88-vdW and 0.16 (18%) in RPBE. On average rev-vdW-DF2 put the 7 from the gas 0.56 eV (77%) too low, the 5 splittings on the surface 0.29 eV (31%) too low and the 3 recombinations 0.28 eV (22%) too high. In rev-vdW-DF2, 29 differences between them of over 0.2 eV (0.87 on average) were 58% off, and 86% had the right sign. So rev-vdW-DF2 missed our pass mark (0.2 eV and 25%, with differences under 50% off and 85% right in sign). RPBE met it. Trends between faces are barely tested. No measured case had a halogen, a precursor or a large ligand, or was on Mo or a silicide.", "In all 26 whole reactions that were checked against tabulated enthalpies (of metal halides, carbonyls and RuO₄), all four methods put the way from the gaseous precursor to the film too far uphill, by a mean 1.6 to 1.9 eV a molecule (47% to 57% of the mean size). Their spread doesn't show this error, and how it's shared among the steps is unknown.", "That check is of clean faces. Among spectators only two values were checked, water's binding among O on Ru and CO's barrier to burning among O on Rh (with 0.44 of a layer, against the measured 0.5), and the mean absolute error was 0.18 eV (20% of the mean size) in rev-vdW-DF2, 0.33 (37%) in r²SCAN+rVV10, 0.18 (21%) in optB88-vdW and 0.27 (30%) in RPBE. These are too few for a pass.", "A lower arrangement may exist. A fragment that is no step's reactant has seldom had such a start.", "Of 161 random states and tops on covered faces, a search twice as long from another seed found one lower by over 0.1 eV for 29 (18%), by 1.12 eV at most, and only a higher one for 25. It found one for 1 of the 2 that had none.", "In 14 random cases with no spin in the narrower cells, VASP's r²SCAN+rVV10 gave the saddles' heights over their two ends within 0.008 eV of this program's on average (1.0% of their mean size), and 0.04 eV at worst."], "outcome": "The top is a saddle that was converged on DFT's forces, with a negative curvature along its mode. DFT relaxations from its two sides gave the structures before and after it. Those could stop at 0.05 eV/Å, so either may be a shelf and no true minimum.", "top_above_the_reactants_eV": {"covered": {"rev-vdW-DF2": 0.86, "r²SCAN+rVV10": 0.92, "optB88-vdW": 0.75, "RPBE": 0.8, "range": "0.17 eV, 20% of their mean size (0.17 eV without RPBE)"}, "clean": {"rev-vdW-DF2": 0.13, "r²SCAN+rVV10": 0.19, "optB88-vdW": 0.08, "RPBE": 0.11}}, "top_above_the_free_molecule_eV": {"covered": {"rev-vdW-DF2": -0.72, "r²SCAN+rVV10": -0.79, "optB88-vdW": -0.74, "RPBE": 1.1, "range": "1.89 eV, 226% of their mean size (0.07 eV without RPBE)", "signs": "differ, but only by RPBE's"}, "clean": {"rev-vdW-DF2": -3.43, "r²SCAN+rVV10": -3.71, "optB88-vdW": -3.27, "RPBE": -1.98}}, "rise_of_the_top_from_the_clean_face_eV": {"rev-vdW-DF2": 2.7, "r²SCAN+rVV10": 2.92, "optB88-vdW": 2.53, "RPBE": 3.08, "range": "0.55 eV, 20% of their mean size (0.39 eV without RPBE)", "signs": "agree"}, "rates": {"about": "By transition-state theory, at kT/h over the highest in free energy of the top and the two sides, with no tunnelling, diffusion or count of equivalent paths. Where two fragments meet, a constant is per site, and is to be multiplied by both coverages. The adsorbate's atoms vibrate harmonically on a rigid slab, with imaginary modes and those under 50 cm⁻¹ raised to that, which understates the entropy of what is loosely bound. They leave out the layer's own vibrations and the entropy of its arrangements. The products apart have no energy here, so no rise to them is counted.", "°C": [200, 300, 400], "forward": {"rev-vdW-DF2_zero_point_change_to_the_top_eV": -0.01, "rev-vdW-DF2_prefactor_over_the_top_at_300_°C_per_s": "3.2e+12", "log10_rate_constant_per_s": {"rev-vdW-DF2": [3.4, 5.0, 6.2], "r²SCAN+rVV10": [2.7, 4.4, 5.6], "optB88-vdW": [4.5, 5.9, 6.9], "RPBE": [4.1, 5.6, 6.6], "range": [1.8, 1.5, 1.3], "range_without_RPBE": [1.8, 1.5, 1.3]}}, "from_the_gas": {"about": "Of an ideal gas that is trapped at every collision, and then either leaves or takes this step, on 15 sites a nm². It assumes a free way to where the path begins, which may be a ready hole in the layer, so the real chance may be orders of magnitude lower.", "collisions_per_site_and_s_at_10_Pa": [4000.0, 3600.0, 3400.0], "log10_chance_per_collision_if_the_way_in_is_free": {"rev-vdW-DF2": [0.0, -0.3, -0.8], "r²SCAN+rVV10": [0.0, -0.1, -0.5], "optB88-vdW": [0.0, -0.2, -0.7], "RPBE": [-18.2, -16.0, -14.4], "range": [18.2, 15.9, 13.9], "range_without_RPBE": [0.0, 0.2, 0.3]}}}, "in_rev-vdW-DF2": {"apart": {"AlI3*": "Al to 2 Al and 2 Co; I to 2 Al and 2 Co (×2); Al to a spectator's Cl", "AlI2*": "Al to 1 Al and 1 Co; I to 1 Al and 1 Co; Al to a spectator's Cl"}, "along_the_path": {"before": {"eV_against_the_top_on_the_structures_mesh": -0.36, "parting_Al1–I2_Å": 2.56, "bonded": "I to 1 Al and 1 Co; I to 1 Co; Al to a spectator's Cl"}, "top": {"eV_against_the_top_on_the_structures_mesh": 0.0, "parting_Al1–I2_Å": 2.69, "bonded": "I to 1 Co; I to 1 Al and 1 Co; Al to a spectator's Cl"}, "after": {"eV_against_the_top_on_the_structures_mesh": -0.41, "parting_Al1–I2_Å": 4.35, "bonded": "I to 2 Al and 1 Co; I to 1 Al and 1 Co; Al to a spectator's Cl (×2)"}}, "at_the_top": {"bonds_to_the_slab_Å": {"I2–Co(s)": [2.66], "I3–Co(s)": [2.64], "I3–Al(s)": [3.13]}, "own_bonds_Å": {"Al1–I2": 2.69, "Al1–I3": 2.63, "Al1–I4": 2.48}, "bader_charge_e": 0.49, "bader_charges_e": {"Al1": 2.1, "I2": -0.47, "I3": -0.47, "I4": -0.66}, "work_function_eV": {"the_layer_alone": 5.31, "with_it": 5.3}, "wavenumbers_cm-1": "2 31 39 72 80 88 92 93 124 175 332 383", "to_the_nearest_spectators_Å": ["Al1–Cl(l) 2.23", "Al1–Cl(l) 3.03", "I3–Cl(l) 3.25"], "structure_Å": "Al1 0.00 0.00 3.13; I2 -2.62 -0.02 2.51; I3 0.41 -2.49 2.41; I4 0.48 0.26 5.54; Co(s) -2.28 -0.23 -0.12; Al(s) -1.50 -2.57 -0.07; Co(s) 0.93 -2.57 -0.18; Cl(l) 0.15 1.99 2.12; Cl(l) 2.83 -0.27 2.10; Cl(l) 0.15 -5.67 1.79"}}, "notes": ["The two faces' tops are bound in unlike ways, so their difference includes a change of path.", "In RPBE the reactant lies above the free molecule at this structure, so barriers and rates from that state mean little there."], "doubts": ["The barrier to getting through the layer from the gas has no estimate here, and may be what limits this step.", "Some of these results are doubtful; see the notes after them."], "notes_on_the_results": {"doubts": ["AlI3* has a moment, but r²SCAN+rVV10 would make the whole slab a magnet. So that method ran without spin, and its energy includes rev-vdW-DF2's change with spin, of -0.05 eV.", "On PET-MAD 92 of 112 starts of AlI3* on the clean face broke up, so it may split as it lands. Its state is only the lowest that stayed whole.", "In AlI3* on the clean face one Al–I bond is 3.16 Å, against another's 2.51, so that ligand has nearly left.", "In AlI3* on the clean face one Al–I bond is 3.16 Å, against another's 2.51, so that ligand has nearly left.", "In rev-vdW-DF2 1 of 6 starts of AlI2* didn't stay as they were. The lowest of those became AlI* + I*, 0.14 eV below the given state, which may be short-lived.", "AlI2* on the clean face is 0.52 eV higher in rev-vdW-DF2 in the lowest pose found with no bond past the usual limit.", "In rev-vdW-DF2 2 of 8 starts of AlI2* on the clean face didn't stay as they were. The lowest of those became AlI* + I*, 0.25 eV below the given state, which may be short-lived.", "On a rigid slab the saddle has no imaginary mode, so its lowest one is left out of the rates."]}, "run_times": ["a search for a fragment's layers with the learned potential PET-MAD (80 atoms): 1,915 s on 16 vCPUs (AMD EPYC).", "anneals by molecular dynamics, and relaxations with a learned potential, and not DFT (70 atoms): 101 s on one shared H100.", "relaxations with a learned potential, and not DFT (70 atoms): 1 s on one shared H100.", "rev-vdW-DF2 relaxation of a slab in our DFT code, 5 runs (70 atoms): 36 to 58 s each on 16 vCPUs (AMD EPYC).", "rev-vdW-DF2 single point on a slab in our DFT code, with a search for lower electronic states, 4 runs (70 to 74 atoms): 26 to 1,548 s each on 16 vCPUs (AMD EPYC, Intel Xeon).", "a search for a fragment's poses with the learned potential PET-MAD (68 atoms): 641 s on 16 vCPUs (AMD EPYC).", "a search for a step's saddles with the learned potential PET-MAD, 2 runs (68 to 74 atoms): 737 to 794 s each on 16 vCPUs (AMD EPYC).", "a search for a fragment's poses among spectators with the learned potential PET-MAD (74 atoms): 453 s on 16 vCPUs (AMD EPYC).", "rev-vdW-DF2 search for a saddle and its ends in our DFT code, with the learned potential PET-MAD choosing the steps (74 atoms): 700 s on 16 vCPUs (Intel Xeon).", "r²SCAN+rVV10 single point on a slab in our DFT code, with a search for lower electronic states, 2 runs (70 to 74 atoms): 130 to 152 s each on 16 vCPUs (AMD EPYC, Intel Xeon).", "optB88-vdW single point on a slab in our DFT code, with a search for lower electronic states, 2 runs (70 to 74 atoms): 34 to 35 s each on 16 vCPUs (AMD EPYC, Intel Xeon).", "RPBE single point on a slab in our DFT code, with a search for lower electronic states, 2 runs (70 to 74 atoms): 25 to 119 s each on 16 vCPUs (AMD EPYC, Intel Xeon).", "rev-vdW-DF2 force constants of an adsorbate by finite differences in our DFT code (74 atoms): 228 s on 16 vCPUs (AMD EPYC)."]}